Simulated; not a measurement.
{"formula": "Pr4O4(AsO4)Br", "space_group": "P4_2/m", "property": "relaxed structure and formation energy", "method": {"name": "r²SCAN", "program": "our DFT code", "known_error": "On compounds of trivalent lanthanides with 4f in the core in our tests, it missed measured volumes by 1.5% and five formation enthalpies by 0.1 eV per atom on average. Its competing phases and elements may have used any of our builds. Put on one zero, their energies agreed within 0.13 meV per atom in nine of ten, but about one magnetic run in fifty ended in another state."}, "notes": ["A learned potential took the relaxation's first steps, and DFT finished it. No distortion of lower symmetry was looked for, except any that an order of spins or orbitals brings, so the crystal may be unstable against one.", "The hull is built from a list of measured and predicted phases of these elements, in the same method. Most of those were relaxed by a learned potential and then loosely by DFT, which in a few left the potential's cell as it was.", "A label such as Pr1 counts that element's sites, in the structure's order.", "Our list of phases has no other structure of this formula, so none was compared.", "Pr is calculated as trivalent, with its 4f electrons held in the core, so their moment and levels are left out. Its PAW file is pslibrary's, regenerated with an added f projector that was set by agreement with VASP.", "Holding 4f in the core leaves false steps in formation energy from one lanthanide to the next. In our tests against measurement, and relative to La₂O₃, the sesquioxides in plain r²SCAN are bound too weakly by 0.4 eV for each Pr, 0.25 for Nd and 0.1 for Sm, and too strongly by up to 0.1 for Tb to Er and 0.2 for Tm. Gd's and Lu's, with 4f in the valence, are 0.15 and 0.2 too weak on that scale. The steps are smaller in alloys. The energy above the hull mostly cancels these steps. A frozen 4f shell overstates the lanthanides' contraction. In our r²SCAN tests against measured cells, insulators' volumes were typically 2% too large with Pr or Nd and 1 to 2% too small with Dy to Tm, against 0.5% too large with Y, La or Lu. Pr's filled 4f level can really lie above the anions' bands, and narrow the gap greatly. Pr₂O₃'s measured optical gap is 3.9 eV (quoted by Boust et al., arXiv:2110.00400), while in our test HSE06 gave 5.3 with Pr's 4f shell frozen.", "The gap in r²SCAN is usually too narrow, unless a real 4f level lies inside it."], "values": {"formation_energy_eV_per_atom": -3.087, "energy_above_hull_meV_per_atom": 0, "band_gap_eV": 4.68, "gap_is_direct": false, "least_direct_gap_eV": 4.77, "density_g_per_cm3": 5.96, "volume_Å3_per_atom": 16.84, "magnetic_order_without_4f_moments": "none", "dimensions_of_bonding": 3, "is_polar": false, "nearest_neighbours_Å": {"As–O": 1.68, "Pr–O": 2.33, "Pr–Br": 3.4}, "neighbours": {"Pr1 and Pr2": "6 O at 2.33 to 2.63 Å and 1 Br at 3.40 to 3.43 Å [more O from 3.14 Å]", "As": "4 O (2 at 1.68, 1 at 1.70 and 1 at 1.71 Å) [AsO₄ tetrahedron]", "O1": "4 Pr at 2.33 Å", "O2": "4 Pr at 2.42 Å", "O3 and O7": "4 Pr at 2.35 to 2.41 Å", "O4, O5 and O6": "1 As at 1.68 to 1.71 Å and 2 Pr at 2.48 to 2.63 Å", "Br": "4 Pr (2 at 3.40 and 2 at 3.43 Å)"}, "shortest_distances_of_other_pairs_Å": {"Pr–As": 3.57, "Pr–Pr": 3.65}, "lowest_mixture_of_other_formulas": [{"formula": "Pr3O4Br", "space_group": "Cmcm", "share_of_atoms": 0.571, "formation_energy_eV_per_atom": -3.408, "structure_is_by_analogy": true}, {"formula": "PrAsO4", "space_group": "I4_1/a", "share_of_atoms": 0.429, "formation_energy_eV_per_atom": -2.555, "structure_is_from": "the Materials Project"}], "energy_above_that_mixture_meV_per_atom": -45}, "structure": {"cell": {"a": 8.402, "c": 13.361}, "sites": [["Pr", "8k", 0.013, 0.2438, 0.1669], ["Pr", "8k", 0.2437, 0.5166, 0.3316], ["As", "4j", 0.2526, 0.9558, 0], ["O", "2e", 0, 0, 0.25], ["O", "2f", 0.5, 0.5, 0.25], ["O", "4i", 0, 0.5, 0.238], ["O", "4j", 0.0882, 0.8368, 0], ["O", "4j", 0.4163, 0.8361, 0], ["O", "8k", 0.0682, 0.7476, 0.396], ["O", "8k", 0.2488, 0.2555, 0.2694], ["Br", "4j", 0.2524, 0.4412, 0]], "relaxed_in": "r²SCAN", "before_relaxation": {"source": "a calculated one from the Materials Project", "space_group": "P4_2/m", "cell": {"a": 8.394, "c": 13.329}, "sites": [["Pr", "8k", 0.013, 0.2443, 0.1675], ["Pr", "8k", 0.2443, 0.517, 0.3319], ["As", "4j", 0.2519, 0.9565, 0], ["O", "2e", 0, 0, 0.25], ["O", "2f", 0.5, 0.5, 0.25], ["O", "4i", 0, 0.5, 0.2388], ["O", "4j", 0.0868, 0.8367, 0], ["O", "4j", 0.4168, 0.8365, 0], ["O", "8k", 0.0701, 0.7482, 0.3954], ["O", "8k", 0.2489, 0.256, 0.27], ["Br", "4j", 0.2527, 0.4428, 0]]}}, "notes_on_the_results": {"notes": ["Through its 6 O and 1 Br, each Pr shares a face with 1 Pr, edges with 5 Pr, and corners with 4 Pr and 2 As. Through its 4 O, As shares corners with 8 Pr.", "The formation energy is relative to double hcp Pr, black As (not its usual form), O₂ molecules and solid Br₂.", "The relaxed crystal is itself among the listed phases, one from the Materials Project, and the Materials Project or the COD lists a sample in its space group.", "No moments survive from a start with parallel spins.", "The band gap is indirect, from M to Γ. The least direct gap lies at Γ."]}, "run_times": {"relaxation_and_ground_state": ["The learned potential PET-OMat, first guess at the structure, which DFT may not use (56 atoms): 8 s on 4 vCPUs (Intel Xeon).", "Our DFT code, r²SCAN single point, 2 runs (56 atoms): 19 s (18 k-points, spin-polarised) and 41 s (75 k-points) on 16 vCPUs (Intel Xeon).", "Our DFT code, r²SCAN relaxation (56 atoms, 18 k-points, 6 steps): 28 s on 16 vCPUs (Intel Xeon).", "Our DFT code, r²SCAN single point with band energies, 2 runs (56 atoms, 18 k-points): 26 s (bands at 43 k-points) and 1.8 min (bands at 53 k-points) on 16 vCPUs.", "Together these used 59 vCPU-minutes."]}}